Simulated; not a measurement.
{"formula": "CaV2O6·4H2O", "space_group": "P-1", "property": "surface energy and band edges", "of": {"face": "(0 0 1)", "termination": "H, with half a plane of O2H2 at 0.71 Å, H at 1.37 Å and O at 1.67 Å beneath it as cut"}, "method": {"name": "r²SCAN on a slab", "program": "dft"}, "notes": ["The cut isn't flat, but goes round some atoms.", "The cut breaks 7.6 Ca–O (2.40 to 2.60 Å) bonds per nm², besides 7.6 H···O (1.72 to 1.86 Å) hydrogen bonds, for the two new faces together.", "The slab is bare and stoichiometric. A learned potential (PET-OMat) chose its cut and starting positions, from which r²SCAN relaxed it.", "The remaining notes are on the crystal's structure and ground state.", "In our tests on thirteen oxides of pentavalent V, the gap in r²SCAN was from 13% narrower than the measured one to 30% wider, and more often wider."], "caution": "Some of these results are doubtful; see the notes after them.", "values": {"surface_energy_J_per_m2": null, "ionisation_energy_eV": null, "electron_affinity_eV": null}, "structure": {"cell": {"a": 6.855, "b": 8.402, "c": 8.684, "alpha": 66.19, "beta": 78.64, "gamma": 65.87}, "sites": [["Ca", "2i", 0.1518, 0.3388, 0.3493], ["V", "2i", 0.1054, 0.1191, 0.8309], ["V", "2i", 0.3629, 0.9376, 0.1694], ["O", "2i", 0.0162, 0.6646, 0.1822], ["O", "2i", 0.0791, 1.0059, 0.1156], ["O", "2i", 0.1197, 0.6834, 0.779], ["O", "2i", 0.182, 0.1259, 0.636], ["O", "2i", 0.2122, 0.5152, 0.5085], ["O", "2i", 0.3065, 0.0297, 0.316], ["O", "2i", 0.2992, 0.3821, 0.064], ["O", "2i", 0.3772, 0.0133, 0.9164], ["O", "2i", 0.4513, 0.71, 0.264], ["O", "2i", 0.4586, 0.7857, 0.6159], ["H", "2i", 0.0483, 0.7883, 0.8183], ["H", "2i", 0.2479, 0.7048, 0.7152], ["H", "2i", 0.2295, 0.4909, 0.9664], ["H", "2i", 0.2832, 0.5941, 0.4219], ["H", "2i", 0.3185, 0.4325, 0.5949], ["H", "2i", 0.4324, 0.3129, 0.0199], ["H", "2i", 0.4174, 0.8507, 0.4973], ["H", "2i", 0.3967, 0.8939, 0.6514]], "relaxed_in": "r²SCAN", "starting_structure": "a measured one from the Crystallography Open Database", "slab": {"atoms": 84, "thickness_A": 15.9, "surface_cell": {"a": 6.85, "b": 8.4, "gamma": 114.0}}}, "ground_state": {"method": "r²SCAN", "program": "dft", "energy_above_hull_meV_per_atom": 4, "magnetic_order": "none"}, "notes_on_the_results": {"notes": ["More than 3.5 Å below the face, neighbouring atoms move 1.0 Å against each other as the slab relaxes, so it may no longer be a piece of this crystal. So its figures are unreliable, and none is given as a value."], "on_the_method": {"known_error": "None applies, since it gives no value."}}, "run_times": {"this_property": ["The learned potential PET-OMat, first guess at the structure, which DFT may not use (42 atoms): 13 s on 4 vCPUs (Intel Xeon).", "The learned potential PET-OMat, screening and relaxations of candidate slabs, 4 runs: from 6.6 min (at most 128 atoms, 1 face) to 28 min (at most 128 atoms, 13 faces) on 16 vCPUs (AMD EPYC), summing to 63 min.", "r²SCAN relaxation in a fixed cell, 7 runs (6 k-points, cell with vacuum): from 30 s (84 atoms, 7 steps) to 1.7 min (126 atoms, 8 steps) on 16 vCPUs, summing to 6.5 min.", "r²SCAN single point, 13 runs: from 6 s (42 atoms, 36 k-points) to 57 s (126 atoms, 9 k-points, cell with vacuum) on 16 vCPUs, summing to 4.4 min.", "r²SCAN single point with band energies, 5 runs: from 6 s (42 atoms, 18 k-points, bands at 1 k-point) to 62 s (126 atoms, 9 k-points, bands at 17 k-points, cell with vacuum) on 16 vCPUs (AMD EPYC), summing to 3.0 min.", "HSE06 single point with band energies (42 atoms, 18 k-points, bands at 3 k-points): 26 s on 16 vCPUs (AMD EPYC).", "HSE06 single point, 3 runs (84 atoms, 4 k-points, cell with vacuum): 49 to 68 s each on 16 vCPUs (AMD EPYC), summing to 3.0 min.", "Together these used 21 vCPU-hours.", "These runs were for 4 cuts of its faces together."]}}